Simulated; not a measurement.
{"formula": "Cs6K3AlSb4", "space_group": "P6_3/mmc", "property": "lattice thermal conductivity", "of": {"temperature_K": 300}, "method": {"name": "the phonons' Boltzmann equation with three-phonon, four-phonon and isotope scattering, and wave-like tunnelling between branches, on forces from r²SCAN+rVV10", "program": "The DFT code, phono3py 4.13 and FourPhonon 1.3, with our own scripts for the force constants", "known_error": "In our test of r²SCAN near 300 K on 44 crystals that are bonded in three dimensions, it lay typically 13% above single crystals' measured values and 50% above polycrystals', and one in ten was off by a factor of 2."}, "notes": ["The conductivity is a mean over directions, for the perfect lattice as it is at 0 K, whether or not that survives to this temperature.", "The force constants were fitted to the forces in 46 randomly displaced supercells, with Born charges found by perturbation theory with r²SCAN.", "The strongest bonds set the cubic forces' share, which says little of a loosely held atom.", "The carriers' medians are weighted by the heat that each mode carries, and that of the free path needn't be the product of the other two. These medians follow whichever modes still carry the heat, so more scattering can raise them.", "Branches are counted from the lowest at each wavevector.", "The phonons' mesh has 245 wavevectors, and a listed mode's share of the heat is that of all its equivalent wavevectors together. The modes nearest Γ also stand for the longer waves that the mesh misses, so their shares, and those of the lowest frequencies, depend on the mesh.", "Tunnelling between branches is in the conductivity, and is left out of the shares of the heat and of the medians.", "An element's sites are numbered in the order in which the structure lists them.", "Wavevectors q are in the reciprocal axes of the conventional cell.", "The values leave out spin–orbit coupling.", "The remaining notes are on the crystal's structure and ground state.", "Without spin–orbit coupling, a narrow gap in r²SCAN+rVV10 of a compound of Sb, Te, Hg or Tl can be too wide as well as too narrow."], "caution": "Some of these results are doubtful; see the notes after them.", "values": {"conductivity_W_per_m_K": 0.5, "conductivity_by_axis_W_per_m_K": {"a": 0.53, "b": 0.53, "c": 0.44}, "isotopically_pure_conductivity_W_per_m_K": 0.5, "conductivity_in_100_nm_grains_W_per_m_K": 0.42, "conductivity_by_axis_within_one_100_nm_grain_W_per_m_K": {"a": 0.45, "b": 0.45, "c": 0.37}, "frequency_below_which_heat_is_carried_in_100_nm_grains_cm-1": {"50%": 26, "90%": 71}, "percent_of_heat_by_the_lowest_three_branches_in_100_nm_grains": 58, "lattice_thermal_diffusivity_mm2_per_s": 0.52, "isochoric_heat_capacity_MJ_per_m3_K": 0.96, "heat_carriers": {"median_free_path_nm": 15, "median_speed_km_per_s": 1.4, "median_lifetime_ps": 8.7, "percent_of_heat_capacity_that_carries_half_the_heat": 0.88}, "frequency_below_which_heat_is_carried_cm-1": {"50%": 23, "90%": 62}, "percent_of_heat_by_frequency_cm-1": {"0 to 20": 42, "20 to 40": 37, "40 to 60": 11, "60 to 80": 4, "80 to 100": 2, "100 to 120": 3, "over 120": 2}, "percent_of_heat_by_branch": {"1": 14, "2": 24, "3": 27, "4": 4, "5": 3, "6": 0, "7 to 84": 28}, "modes_that_carry_the_most_heat": [{"branch": 3, "at": "q = (1/7, 0, 0)", "equivalent_wavevectors": 6, "frequency_cm-1": 14, "speed_km_per_s": 2.7, "lifetime_ps": 29, "percent_of_heat": 7.3}, {"branch": 3, "at": "q = (1/7, 0, 1/5)", "equivalent_wavevectors": 12, "frequency_cm-1": 19, "speed_km_per_s": 2.4, "lifetime_ps": 14, "percent_of_heat": 5.6}, {"branch": 2, "at": "q = (1/7, 0, 1/5)", "equivalent_wavevectors": 12, "frequency_cm-1": 12, "speed_km_per_s": 1.5, "lifetime_ps": 32, "percent_of_heat": 5.3}, {"branch": 2, "at": "q = (1/7, 0, 0)", "equivalent_wavevectors": 6, "frequency_cm-1": 8, "speed_km_per_s": 1.5, "lifetime_ps": 46, "percent_of_heat": 3.9}, {"branch": 3, "at": "q = (0, 0, 1/5)", "equivalent_wavevectors": 2, "frequency_cm-1": 15, "speed_km_per_s": 2.6, "lifetime_ps": 29, "percent_of_heat": 3.1}, {"branch": 3, "at": "q = (1/7, 1/7, 1/5)", "equivalent_wavevectors": 12, "frequency_cm-1": 26, "speed_km_per_s": 2.2, "lifetime_ps": 8.7, "percent_of_heat": 2.4}, {"branch": 1, "at": "q = (1/7, 0, 1/5)", "equivalent_wavevectors": 12, "frequency_cm-1": 11, "speed_km_per_s": 1.4, "lifetime_ps": 16, "percent_of_heat": 2.3}, {"branch": 3, "at": "q = (1/7, 1/7, 0)", "equivalent_wavevectors": 6, "frequency_cm-1": 23, "speed_km_per_s": 2.5, "lifetime_ps": 13, "percent_of_heat": 2.2}], "heat_capacity_weighted_anharmonic_linewidth_percent_of_frequency": 2.9, "cubic_forces_at_classical_thermal_displacements_percent_of_harmonic": 27, "four_phonon_percent_of_heat_carrying_phonons_scattering": 15, "tunnelling_percent_of_conductivity": 21}, "structure": {"cell": {"a": 10.948, "c": 11.463}, "sites": [["Cs", "12k", 0.2094, 0.4188, 0.5426], ["K", "6h", 0.1193, 0.2386, 0.25], ["Al", "2c", "1/3", "2/3", 0.25], ["Sb", "2a", 0, 0, 0], ["Sb", "6h", 0.4731, 0.9462, 0.25]], "relaxed_in": "r²SCAN+rVV10", "starting_structure": "a measured one from the Crystallography Open Database"}, "ground_state": {"method": "r²SCAN+rVV10", "program": "dft", "energy_above_hull_meV_per_atom": 0, "magnetic_order": "none"}, "notes_on_the_results": {"notes": ["The conductivity would be 56% higher without four-phonon scattering, and unchanged in the relaxation-time approximation. The rise without four-phonon scattering is more than those collisions' share suggests, partly since it rests on modes with little other scattering, which are sampled coarsely.", "Our own correction for the longest sound waves, which phono3py's mesh samples poorly, gives 11% of the conductivity.", "The grains' walls are taken to scatter every phonon. The conductivity in grains includes 0.11 W/(m K) of tunnelling, which was calculated again with the walls' scattering added to the modes' widths. The values by axis within one grain include tunnelling.", "Tunnelling isn't calculated again for the mean values without four-phonon scattering and with one isotope of each element, but is held at 0.11 W/(m K).", "By the fitted force constants, the lowest optical mode at Γ is 30 cm⁻¹, moving the atoms mostly perpendicular to c, with 100% of its kinetic energy on Cs; and the lowest mode of the waves that double the cell, at A, is 20 cm⁻¹, moving the atoms mostly perpendicular to c, with 63% of its kinetic energy on Cs and 29% on Sb (21% on Sb2). Under 40 cm⁻¹ the fit can be off by tens of cm⁻¹, and can hide a weak instability. A mode can be low because its atoms are heavy, so these shares needn't show which atom is held most loosely.", "A separate calculation of its harmonic spectrum, by frozen waves, found no imaginary mode at its own wavevectors."]}, "run_times": {"this_property": ["Drawing of randomly displaced supercells: 2 s on 4 vCPUs (AMD EPYC).", "r²SCAN+rVV10 single point, 50 runs: from 17 s (84 atoms, 2 k-points) to 1.8 min (140 atoms, 4 k-points) on 16 vCPUs (AMD EPYC), summing to 33 min.", "r²SCAN DFPT permittivity and Born charges with their ground state (28 atoms, 3×3×3 k-mesh, further k-points of its own for the field's response): 95 s on 16 vCPUs (AMD EPYC).", "phono3py and FourPhonon, phonon Boltzmann transport with three-phonon scattering and randomly sampled four-phonon processes, after a fit of force constants to given forces (28 atoms, 245 three-phonon q-points): 2.9 min on 16 vCPUs (Intel Xeon).", "Together these used 10 vCPU-hours."]}}